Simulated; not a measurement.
{"formula": "BaLaSe2", "space_group": "P6_3/mmc", "property": "electric field gradients and quadrupole couplings", "method": {"name": "r²SCAN+rVV10", "program": "dft", "known_error": "In our tests on 74 crystals, 83 quadrupole couplings of various elements lay typically 10% from the measured ones, and within 25% four times in five, though small ones can be far off."}, "notes": ["The gradients are for atoms at rest. Vzz is the tensor's principal value of largest size. A coupling is the size of eQVzz/h, for the isotope's tabulated quadrupole moment Q (Stone, IAEA, INDC(NDS)-0833, 2021)."], "caution": "Some of these results are doubtful; see the notes after them.", "structure": {"cell": {"a": 4.387, "c": 15.082}, "sites": [["Ba", "2c", "1/3", "2/3", 0.25], ["La", "2a", 0, 0, 0], ["Se", "4f", "1/3", "2/3", 0.6134]], "relaxed_in": "r²SCAN+rVV10", "starting_structure": "a calculated one from the Alexandria database"}, "values": {"sites": {"Ba": {"Vzz_1e21_V_per_m2": -5.88, "asymmetry": 0.0, "isotope": "137Ba", "quadrupole_coupling_size_MHz": 33.5, "highest_NQR_line_MHz": 16.8}, "La": {"Vzz_1e21_V_per_m2": 1.3, "asymmetry": 0.0, "Vzz_axis": "along c", "isotope": "139La", "quadrupole_coupling_size_MHz": 6.47, "highest_NQR_line_MHz": 1.39}, "Se": {"Vzz_1e21_V_per_m2": -0.43, "asymmetry": 0.0}}}, "ground_state": {"method": "r²SCAN+rVV10", "program": "dft", "energy_above_hull_meV_per_atom": 50, "magnetic_order": "none"}, "notes_on_the_results": {"notes": ["At Ba and Se, a coarser mesh of k-points may change the gradient by up to a quarter, or by 0.04 × 10²¹ V/m² where it is small.", "The remaining notes are on the crystal's structure and ground state.", "Another structure of this formula, one from Alexandria in space group R-3m, lies 22 meV per atom below the crystal."]}, "run_times": {"this_property": ["r²SCAN+rVV10 single point with electric field gradients, 2 runs (8 atoms): 12 s (1,125 k-points) and 29 s (2,166 k-points) on 16 vCPUs (Intel Xeon)."]}}